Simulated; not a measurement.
{"formula": "CsAuF3", "space_group": "C2/m", "property": "electric field gradients and quadrupole couplings", "method": {"name": "r²SCAN", "program": "dft", "known_error": "These runs use's own PAW data, which differ from the ground state's."}, "notes": ["The gradients are for atoms at rest. Vzz is the tensor's principal value of largest size. A coupling is the size of eQVzz/h, for the isotope's tabulated quadrupole moment Q (Stone, IAEA, INDC(NDS)-0833, 2021). A site's number counts its element's sites in the structure's order.", "Spin–orbit coupling is left out, which can move the gradients at and beside Au. In our tests it moved some heavy elements' by next to nothing, and Bi's in Bi₂Se₃ by over half.", "The remaining notes are on the crystal's structure and ground state.", "In our tests on compounds of Rh, Ir, Pd, Pt or Au with oxygen or a halogen, the gap in r²SCAN was typically 30 to 50% narrower than HSE06's, which may itself be too wide.", "With spin–orbit coupling a gap in r²SCAN is usually too narrow, so it needn't be nearer the real one than the gap without."], "structure": {"cell": {"a": 11.43, "b": 6.388, "c": 7.028, "beta": 125.58}, "sites": [["Cs", "4i", 0.253, 0, 0.7624], ["Au", "2a", 0, 0, 0], ["Au", "2d", 0, 0.5, 0.5], ["F", "4i", 0.2105, 0, 0.146], ["F", "8j", 0.0204, 0.2841, 0.3236]], "relaxed_in": "r²SCAN", "starting_structure": "a calculated one from the Open Quantum Materials Database"}, "values": {"sites": {"Cs": {"Vzz_1e21_V_per_m2": 3.08, "asymmetry": 0.3, "isotope": "133Cs", "quadrupole_coupling_size_MHz": 0.255, "highest_NQR_line_MHz": 0.054}, "Au1": {"Vzz_1e21_V_per_m2": -23.8, "asymmetry": 0.25, "Vzz_axis": "towards a neighbouring F", "isotope": "197Au", "quadrupole_coupling_size_MHz": 315, "highest_NQR_line_MHz": 159}, "Au2": {"Vzz_1e21_V_per_m2": -19.0, "asymmetry": 0.05, "Vzz_axis": "at 89° to its shortest bond (to F)", "isotope": "197Au", "quadrupole_coupling_size_MHz": 252, "highest_NQR_line_MHz": 126}, "F1": {"Vzz_1e21_V_per_m2": 15.6, "asymmetry": 0.02}, "F2": {"Vzz_1e21_V_per_m2": 21.4, "asymmetry": 0.02}}}, "ground_state": {"method": "r²SCAN", "program": "dft", "energy_above_hull_meV_per_atom": 39, "magnetic_order": "none"}, "notes_on_the_results": {"notes": ["By Löwdin's projections in the DFT code, Au1's d orbitals hold 9.48 electrons, and dxy + dx²−y² − (dxz + dyz)/2 − dz² is +0.41, with z along the axis of Vzz; Au2's d orbitals hold 8.91 electrons, and dxy + dx²−y² − (dxz + dyz)/2 − dz² is −0.82, with z along the axis of Vzz. These counts move charge from anions to cations, so they compare only between sites with like neighbours, and to about 0.03 electron. A positive imbalance makes Vzz more positive, but uneven p orbitals, which aren't counted, often outweigh it.", "The gradient at Au1 and Au2 is less sure than the known error says. Those of linear gold(I) were 11 to 38% too small, and those of square-planar gold(III) up to 1.9 mm/s off, most of all where the measured one is near zero."]}, "run_times": {"this_property": ["r²SCAN single point with electric field gradients (10 atoms, 192 k-points): 15 s on 4 vCPUs (Intel Xeon).", "r²SCAN single point (10 atoms, 192 k-points): 27 s on 4 vCPUs (Intel Xeon).", "Together these used 2.8 vCPU-minutes."]}}